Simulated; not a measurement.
{"formula": "YbTaO4", "space_group": "C2/c", "property": "Bader charges", "method": {"name": "r²SCAN, with Bader's analysis of the density", "program": "our DFT code", "known_error": "In our tests on over 100 crystals, our DFT code's and VASP's mean charges of an element differed by 0.01 e in the median, and by about 0.3 e at most, in perchlorates, where our DFT code's match a calculation with all the electrons."}, "notes": ["Sites are numbered by element in the order of the structure's list, and are given only where an element's atoms differ by 0.05 e or more.", "A Bader charge is not an oxidation state: in a salt it's usually smaller, and in an alloy it also counts how the atoms share the space.", "Our own script averages the atoms' charges, and gives any maximum of the density on a bond between two like atoms of a non-metal or metalloid to those atoms.", "The values leave out spin–orbit coupling.", "The remaining notes are on the crystal's structure and ground state.", "r²SCAN binds trivalent Yb too weakly, by about 0.6 eV for each Yb atom beyond its usual error, and divalent YbCl₂ by 0.4, in our tests against measurement. It also puts Yb's filled 4f levels too high, which narrows the gap of a compound of divalent Yb or closes it.", "Beside the open 4f shell of trivalent Ce, Eu or Yb, the gap in r²SCAN usually opens at the 4f levels, and was 4 to 8 times too narrow in our tests on five oxides.", "With spin–orbit coupling a gap in r²SCAN is usually too narrow, so it needn't be nearer the real one than the gap without.", "r²SCAN can choose the wrong magnetic order, or give one to a crystal that really has none."], "caution": "The crystal's structure or ground state is in some doubt; see the notes after the results.", "structure": {"cell": {"a": 6.937, "b": 10.814, "c": 5.037, "beta": 131.05}, "sites": [["Yb", "4e", 0, 0.1308, 0.25], ["Ta", "4e", 0, 0.6038, 0.25], ["O", "8f", 0.1614, 0.2876, 0.6629], ["O", "8f", 0.2448, 0.4693, 0.2149]], "relaxed_in": "r²SCAN", "starting_structure": "a calculated one from the Materials Project"}, "values": {"mean_charges_e": {"Yb": 2.23, "Ta": 2.96, "O": -1.3}, "charges_of_unlike_sites_e": {"O1": -1.27, "O2": -1.33}, "mean_basin_volumes_Å3": {"Yb": 11.6, "Ta": 9.5, "O": 12.5}}, "ground_state": {"method": "r²SCAN", "program": "our DFT code", "energy_above_hull_meV_per_atom": 0, "magnetic_order": "ferromagnetic", "kind_of_order_is_decided_in_this_method": false}, "notes_on_the_results": {"notes": ["The remaining notes are on the crystal's structure and ground state.", "The magnetic order is undecided, since the lowest states are too close to rank with confidence.", "The gap depends on the order: in r²SCAN and on the same k-points, another state, with opposed spins and no net moment, has a gap that is 0.12 eV wider."]}, "run_times": {"this_property": ["Our DFT code, r²SCAN single point with Bader charges (12 atoms, 288 k-points, spin-polarised): 49 s on 16 vCPUs (AMD EPYC)."]}}